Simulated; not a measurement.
{"film": "amorphous In–Ga oxide (In:Ga = 1:1)", "defect": "one F in place of an O", "series": "F atoms in place of O in amorphous In–Ga oxide (In:Ga = 1:1), from site to site", "method": "Plane-wave PAW DFT in our DFT code, at the one k-point (¼, ¼, ¼) and at the film's own fixed lattice. r²SCAN found the structures, with the middle of a smooth cutoff at 330 eV in the searches and then at 540 eV. HSE06, DD-PBE0 and HISS are single points at those structures, at 510 eV. DD-PBE0 has 1/ε∞ = 0.275 of exact exchange, by the film's calculated ε∞, and HISS is a double range-separated hybrid. An even number of electrons was relaxed without spin, and then tested for a lower magnetic state in r²SCAN, but not in the hybrids. \"HSE06, relaxed\" is no single point, but has each structure converged again in HSE06. At each charge DFT relaxed starting structures about the site. Where a first round of those gave a form of the wanted sort, with an even number of electrons, a learned potential proposed more. The lowest form of that sort was taken, which needn't be the lowest in the cell. Where hops were searched, it then settled, step by step, into any lower minimum that it reaches with its charge kept, either over less than 0.2 eV or, if that minimum is no hop away, by a way no higher than its lowest hop. The film wasn't annealed about it. At +1 it's the ion F⁻ at the chosen O's site, or within 2.5 Å of it. At −1, r²SCAN searched for a form that traps two further electrons on metals, of which one lies within 4.2 Å of that site or of the ion. Where there is none, or the level (+1/−1) lies over the conduction edge, it's a shallow donor as far as this search shows, and any such trap is at most metastable. Its starts had the ion at or beside its site, so that form and level are for an ion that has had no time to diffuse away. Parting into a neutral vacancy and a distant ion is often lower, and is estimated apart, where both were calculated. That adds the vacancy's formation energy to that of the added ion that is its cell's lowest in r²SCAN, with no interaction or barrier. Charge 0 wasn't searched, since all three traps of one electron that we tested gave it to the band in a larger cell. A formation energy has the Fermi level at the same method's conduction edge, counts F from ½F₂ and O from ½O₂ at rest, and has Kumagai and Oba's correction for a charge's images. A level (q/q′) is the Fermi level at which those charges' lowest forms tie. Unless they say otherwise, levels are counted from the same method's conduction edge in the perfect cell, with its atoms at rest, so a positive one is in the band. The valence edge is that cell's highest filled level, and a level under it means that the holes would rather be in the band. Two charges' forms may lie at different places, and what is calculated from both then includes the energy of that move. The edges are from a 2×2×2 mesh through Γ. Electrons that spread over more than a quarter of the atoms are the band's, and give no value. Atoms' charges and spins, lengths and harmonic wavenumbers are r²SCAN's, the last with all but the defect's own atoms held. A free energy adds the ideal gases, those atoms' modes and an O₂'s spin states, less the chosen O's three modes for each O of the film that those atoms include or replace, and no other change in the film's vibrations or edges. To see whether the glass itself had relaxed, each of r²SCAN's forms was undone and relaxed, which can miss a gain. A form one hop away wasn't, and may include one. It's the end of a hop that was recorded, and others may end lower. In, Ga and Zn count as bonded to O, F or N within 2.65, 2.35 and 2.5 Å, and to Cl within 0.35 more. Two anions are bonded within 2.1 Å, or 2.3 with Cl. A metal's count of O leaves out an added O₂. Its bond to O is broken or made if it passes that length by 0.15 Å on both sides. Coordinates are in Å from the middle of the defect's anions, or from the O that has most of a lone hole, as are a form's distances to the chosen site and to other forms. The film's change leaves out any atom that is added or taken out, with its bonds.", "film's_making": "The film is modelled by 8 cubic, periodic and stoichiometric cells of 180 atoms, with no surface and no hydrogen of their own. A learned potential cooled each from a melt, at 10 K/ps from 1,900 to 700 K, at no pressure. r²SCAN relaxed the cells to zero pressure, though a cube keeps a shear stress of about 1 GPa, and aged them: it put a vacancy (neutral, and +2) or a proton at each O, or a hydride beside each metal atom, relaxed, undid that and relaxed again, and kept any form that was over 0.04 eV lower with no O–O or metal–metal bond. A wider search can still find lower ones. A sputtered or ALD film isn't made so, and its structure may differ.", "known_errors": "At 30 sites of ten such defects in three compositions, r²SCAN's search was repeated with up to twice the starts and other random shakes. Of their 55 forms, 51 kept their energy within 0.05 eV. The other four differed by 0.3 to 0.5 eV (20 to 35% of r²SCAN's mean gap), two each way, so a search can miss a lower form. The two that fell were among the five traps beside F or Cl, so the level (+1/−1) may well be too high, there by 0.15 eV. In cells four times as large, relaxed again in r²SCAN at the lower cutoff and with no new search, 55 formation energies moved by 0.13 eV, and 39 levels by 0.12 (root mean squares; both about 9% of that gap). Those of charged added O, of two holes and of two trapped electrons moved by up to 0.5. At the same structures, 16 r²SCAN levels differed in VASP by 0.04 eV, and 47 formation energies by 0.08 (root mean squares; 3 and 6% of that gap). From each method's conduction edge, 27 two-electron levels of added O, and of N, F or Cl in an O's place, lay on average 0.60 eV higher in r²SCAN than in the RPA with G₀W₀'s edge, and 0.42 higher in HSE06 (20 and 14% of G₀W₀'s gap). DD-PBE0's and HISS's differed from the RPA's by 2 and 4% of it (root mean squares).", "lab_check": "No energy or level of this defect in an amorphous film was compared with a measurement, so those and their trends with composition are unchecked. In crystals, the enthalpies of making ZnF₂ and GaF₃ from their metals' oxides and F₂, with O₂ given off, were compared with measured ones, at 298 K and with r²SCAN's harmonic modes. HSE06's were 2.5% off (0.05 eV for each F; a root mean square), within our bar of 0.2 eV, r²SCAN's and DD-PBE0's 3%, and HISS's 6%. In crystalline In₂O₃ and ZnO, r²SCAN's search found no form that traps further electrons. That agrees with measured films of In₂O₃ and (Mg,Zn)O, in which F is a shallow donor, though most of their F gives no carrier. HSE06's gap of amorphous InGaZnO₄ is 21% under measured ones, and DD-PBE0's and HISS's are 8 to 9% over.", "cell": {"atoms": "In36 Ga36 O108", "side_Å": 13.16, "film's_density_g/cm³": 6.02}, "site": "cell 8, site 73 (In2Ga), an O that was chosen at random, apart from its cell's others", "that_O_in_the_perfect_film": {"its_metals_(and_how_many_O_each_has)": "Ga at 1.83 Å (4 O), In at 2.11 Å (5 O), In at 2.16 Å (6 O)", "Bader_charge_e": -1.28, "electron's_potential_energy_over_the_mean_at_O_eV": -0.16, "atoms_within_3.5_Å_of_it_xyz": "O 0.00 0.00 0.00; Ga 0.37 -0.23 1.77; In 1.20 -1.13 -1.33; In -2.04 -0.36 -0.62; O -0.98 -1.35 -2.23; O -2.68 0.56 1.14; O 1.37 -2.63 0.20; O 2.24 -0.24 2.06; O -0.55 0.84 2.96; O -1.85 -2.53 0.17; O -1.97 1.63 -1.94; O 0.08 -1.74 2.77; O 3.01 -0.02 -1.41; O 2.39 2.33 0.42; O -0.22 3.31 0.84"}, "cell's_gap_eV": {"r²SCAN": 1.48, "HSE06": 2.55, "DD-PBE0": 3.5, "HISS": 3.57, "HSE06, relaxed": 2.63}, "calculated_static_permittivity_in_the_correction": 12.9, "charges": [{"charge": "+1", "starting_structures": "26", "it_is": "a fluoride ion", "its_anions": [{"atom": "F", "its_metals_(and_how_many_O_each_has)": "Ga at 1.99 Å (4 O), In at 2.31 Å (5 O), In at 2.34 Å (4 O)", "Bader_charge_e": -0.79}], "from_the_chosen_site_Å": 0.36, "film's_change": {"furthest_move": "O by 0.81 Å", "move_over_0.5_Å": "1 O", "bonds_made": "1 Ga–O"}, "atoms_within_3.5_Å_xyz": "F 0.00 0.00 0.00; Ga 0.59 -0.81 1.72; In -2.11 -0.72 -0.63; In 1.24 -1.31 -1.49; O 1.20 -2.24 0.41; O -0.88 -1.61 -2.14; O -2.62 0.15 1.16; O -0.40 0.37 2.82; O -1.93 1.25 -1.89; O -0.17 2.95 0.88; O 2.43 1.92 0.48; O 2.38 -0.58 2.23; In -1.53 1.99 2.21; O -1.79 -2.86 0.21; O 3.03 -0.30 -1.47; In -1.27 3.02 -0.87", "its_own_atoms'_wavenumbers_cm⁻¹": [339, 277, 231], "formation_energy_eV": {"r²SCAN": -0.72, "HSE06": -0.52, "DD-PBE0": -0.12, "HISS": -0.1, "HSE06, relaxed": -0.48}, "of_which_the_images'_correction_in_r²SCAN_eV": 0.11, "to_add_for_a_free_energy_eV": {"against": "1 bar of F₂ and 0.2 bar of O₂", "100 °C": -0.07, "250 °C": -0.1}}, {"charge": "−1", "starting_structures": "43, of which 29 shared their charge with a band, or had no bond to hold it", "it_is": "a fluoride ion, with two electrons trapped near it", "its_anions": [{"atom": "F", "its_metals_(and_how_many_O_each_has)": "Ga at 1.93 Å (4 O), In at 2.21 Å (5 O)", "Bader_charge_e": -0.79}], "trapped_electrons": {"in_a_bond_whose_level_is_mixed_with_r²SCAN's_highest_valence_state,_or_lies_under_it": "In with 3 O (and gains 0.75 e), Ga with 4 O (and gains 0.41 e)", "closest_of_those_metals": "In–Ga at 2.66 Å, against 3.51 in the perfect film"}, "from_the_chosen_site_Å": 0.45, "film's_change": {"furthest_move": "O by 3.49 Å", "move_over_0.5_Å": "3 O and 1 In", "bonds_broken": "3 In–O and 2 Ga–O", "bonds_made": "3 In–O and 2 Ga–O"}, "atoms_within_3.5_Å_xyz": "F 0.00 0.00 0.00; Ga 0.75 -0.91 1.52; In -1.92 -0.75 -0.79; O 1.58 -2.07 0.16; O -0.26 0.26 2.68; O -2.53 0.06 1.00; In 2.22 -1.13 -1.65; O -1.82 1.22 -2.07; O -0.94 -1.75 -2.32; In -1.47 1.82 1.97; O 1.27 2.46 -1.44; O -0.14 3.06 0.91; In -0.96 2.93 -1.06; O -1.69 -2.93 0.10; O 2.81 1.85 0.58; O 2.51 -0.69 2.30", "its_own_atoms'_wavenumbers_cm⁻¹": [386, 274, 228], "trapped_electrons'_Kohn–Sham_level_from_the_conduction_edge_eV": {"HSE06": -2.07, "DD-PBE0": -2.95, "HISS": -2.77, "HSE06, relaxed": -2.07}, "formation_energy_eV": {"r²SCAN": 0.66, "HSE06": 0.51, "DD-PBE0": 0.12, "HISS": 0.28, "HSE06, relaxed": 0.48}, "of_which_the_images'_correction_in_r²SCAN_eV": 0.09, "to_add_for_a_free_energy_eV": {"against": "1 bar of F₂ and 0.2 bar of O₂", "100 °C": -0.06}}], "between_the_charges'_forms_in_r²SCAN_Å": {"+1 and −1": 0.2}, "levels_from_the_conduction_edge_eV": {"(+1/−1)": {"r²SCAN": 0.69, "HSE06": 0.52, "DD-PBE0": 0.12, "HISS": 0.19, "HSE06, relaxed": 0.48}}, "stablest_of_these_charges_at_the_conduction_edge,_before_any_hop": {"r²SCAN": "+1", "HSE06": "+1", "DD-PBE0": "+1", "HISS": "+1", "HSE06, relaxed": "+1"}, "those_methods_agree_on_it": true, "formation_energy_of_this_site's_bare_vacancy,_before_any_settling_elsewhere,_by_charge_eV": {"+2": {"r²SCAN": 4.54, "HSE06": 4.72, "DD-PBE0": 5.58, "HISS": 5.98, "HSE06, relaxed": 4.8}, "0": {"r²SCAN": 4.1, "HSE06": 3.93, "DD-PBE0": 3.99, "HISS": 4.42, "HSE06, relaxed": 3.93}}, "energy_of_filling_it_from_½F₂,_with_electrons_at_the_conduction_edge_eV": {"from charge 0 to +1": {"r²SCAN": -4.82, "HSE06": -4.44, "DD-PBE0": -4.11, "HISS": -4.51, "HSE06, relaxed": -4.41}, "from charge +2 to +1": {"r²SCAN": -5.25, "HSE06": -5.24, "DD-PBE0": -5.71, "HISS": -6.07, "HSE06, relaxed": -5.28}}, "if_it_parts_into_that_vacancy_and_a_distant_ion": {"added_ions_compared_in_this_cell": 2, "formation_energy_of_the_lowest_at_−1_eV": {"r²SCAN": -3.25, "HSE06": -3.16, "DD-PBE0": -3.59, "HISS": -3.74, "HSE06, relaxed": -3.2}, "its_sum_with_the_neutral_vacancy's_eV": {"r²SCAN": 0.85, "HSE06": 0.77, "DD-PBE0": 0.4, "HISS": 0.67, "HSE06, relaxed": 0.73}, "that_sum_over_the_searched_form_at_−1_eV": {"r²SCAN": 0.18, "HSE06": 0.25, "DD-PBE0": 0.27, "HISS": 0.39, "HSE06, relaxed": 0.25}, "level_(+1/−1)_with_that_sum,_from_the_conduction_edge_eV": {"r²SCAN": 0.78, "HSE06": 0.64, "DD-PBE0": 0.26, "HISS": 0.38, "HSE06, relaxed": 0.61}}, "notes": ["At charge −1, the film doesn't go back once the defect is undone, but in r²SCAN stays 1.02 eV over where it began.", "In r²SCAN, HSE06, DD-PBE0, HISS and relaxed HSE06 it's a shallow donor here, unless the ion can leave its site behind, and this form at −1 is at most metastable."], "note_on_the_runs": "A run of rough relaxations has up to four, with the time of all and the steps of the longest.", "run_times": ["rough r²SCAN relaxations of a search, in our DFT code, 29 runs (180 atoms): 165 to 3,310 s each on 4 vCPUs (AMD EPYC, Intel Xeon).", "relaxations with a learned potential, and not DFT (180 atoms): 7 s on one shared H100.", "r²SCAN relaxation and single point, in our DFT code, 3 runs (180 atoms): 286 to 340 s each on 8 vCPUs (Intel Xeon).", "single points in HSE06, DD-PBE0, HISS, with the search for lower states, in our DFT code, 2 runs (180 atoms): 43 to 106 s each on one H100.", "HSE06 relaxation and single point, in our DFT code, 2 runs (180 atoms): 26 to 29 s each on one H100.", "r²SCAN force constants by finite differences, in our DFT code, 3 runs (180 atoms): 268 to 316 s each on 8 vCPUs (AMD EPYC, Intel Xeon).", "the molecule F₂ in each method, with its modes, in our DFT code (2 atoms): 213 s on 8 vCPUs (Intel Xeon).", "the molecule O₂ in each method, in our DFT code (2 atoms): 256 s on 8 vCPUs (AMD EPYC).", "rough r²SCAN relaxations of a search, in our DFT code (180 atoms): 45 s on 8 vCPUs (AMD EPYC).", "r²SCAN relaxation and single point, in our DFT code (180 atoms): 12 s on one H200.", "single points in HSE06, DD-PBE0, HISS, with the search for lower states, in our DFT code (180 atoms): 46 s on one H200.", "HSE06 relaxation and single point, in our DFT code (180 atoms): 25 s on one H200.", "single points in r²SCAN, HSE06, DD-PBE0, HISS, with the search for lower states, in our DFT code (180 atoms): 130 s on one H200.", "single points in HSE06, with the search for lower states, in our DFT code (180 atoms): 44 s on one H200."]}